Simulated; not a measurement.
{"formula": "K3La2NpS6", "space_group": "C2/m", "property": "magnetic ground state among collinear orders", "method": {"name": "r²SCAN+rVV10", "program": "dft", "known_error": "On compounds of Ce, Yb and the actinides in our tests, it told rightly whether a magnet has a net moment or is an antiferromagnet in 29 of 41, and gave moments to 30 of 43 that have no magnetic order."}, "notes": ["The moments are spins alone, and a site's is that within a sphere whose radius is about 0.4 of its atom's shortest bond.", "A partly filled 5f shell has several states in r²SCAN, and a calculation can end in one that is up to 0.1 eV per atom above the lowest, with another gap and another ranking of the magnetic orders.", "The moments on neptunium are the spins alone, without the orbital moment, which opposes the spin and is usually as large or larger. The real moments on neptunium, and their order, may be quite different, or they may vanish.", "r²SCAN puts the filled 5f levels of neptunium too high and the empty ones too low, so the real gap may be much wider than r²SCAN's."], "caution": "Some of these results are doubtful; see the notes after them.", "structure": {"cell": {"a": 7.33, "b": 12.698, "c": 7.653, "beta": 108.62}, "sites": [["K", "2a", 0, 0, 0], ["K", "4g", 0, 0.3325, 0], ["La", "4h", 0, 0.1665, 0.5], ["Np", "2d", 0, 0.5, 0.5], ["S", "4i", 0.243, 0, 0.7104], ["S", "8j", 0.2338, 0.3364, 0.7105]], "relaxed_in": "r²SCAN+rVV10", "starting_structure": "a calculated one from the Alexandria database"}, "values": {"magnetic_order": "antiferromagnetic", "kind_of_order_is_decided_in_this_method": true, "net_moment_μB_per_formula_unit": 0.0, "site_moments_μB": {"Np": [3.64, -3.64]}, "list_of_orders": [{"order": "the ground state's order (spins opposed in 2/3 of the Np–Np pairs at 7.33 Å and none at 7.65 Å)", "energy_meV_per_magnetic_atom": -1.1}, {"order": "spins opposed in 2/3 of the Np–Np pairs at 7.33 Å and all at 7.65 Å", "energy_meV_per_magnetic_atom": -1.1}, {"order": "parallel spins", "energy_meV_per_magnetic_atom": 0}, {"order": "spins opposed in none of the Np–Np pairs at 7.33 Å and all at 7.65 Å", "energy_meV_per_magnetic_atom": 0.0}]}, "ground_state": {"method": "r²SCAN+rVV10", "program": "dft", "energy_above_hull_meV_per_atom": null}, "notes_on_the_results": {"notes": ["By their coarse meshes of k-points, the list's energies can be several meV off.", "Spins are opposed in 2/3 of the Np–Np pairs at 7.33 Å and in none at 7.65 Å. The spins form alternating (110) layers, 6.1 Å apart. With its spins parallel, the net moment is 4.00 μB per formula unit, which counts the spin outside the spheres too. The spins lie 7.3 Å or more apart and hardly couple, so they would be paramagnetic at all but the lowest temperatures.", "This is the lowest state found from six collinear starts. The list's distances and energies, per Np, are from rougher runs with fewer k-points, on the structure relaxed from parallel spins. With the full k-points, and relaxed only where that promised a gain, this state lies 1.0 meV per Np below parallel spins. Relaxing this order promised next to no gain, so its structure is the one to which the parallel start relaxed.", "The gap can differ in other magnetic orders that lie close in energy.", "The f electrons can settle in several states here, and a plain start needn't reach the lowest. So after a first relaxation and search of the magnetic orders, the DFT code searched for it, on coarse settings and with no symmetry imposed. The r²SCAN+rVV10 structure and order were then found again, starting from that search's orbitals. A lower state may still exist, as in a larger cell. The starts and orders that this record tells of are the second search's. Each search of the orbitals was also tried with a negligible U, of 10⁻⁶ eV, which can change where it ends. The crystal isn't compared with competing phases, since their orbitals weren't searched in that way. The ground state wasn't run with spin–orbit coupling."]}}